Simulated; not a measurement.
{"formula": "Na3FeO3", "space_group": "P2_1/c", "property": "band gap", "method": {"name": "HSE06, without phonons or spin–orbit coupling", "program": "dft", "known_error": "In our tests on 44 magnetic insulators of 3d metals, HSE06 missed the measured gap, mostly an edge of absorption, by 0.7 eV on average, and was usually too wide."}, "notes": ["Whether the gap is direct is judged in the zone of the magnetic cell, which is twice as large as the crystal's primitive cell and folds its bands.", "Excitations within a partly filled d shell can absorb light far below this gap.", "The remaining notes are on the crystal's structure and ground state.", "r²SCAN+U can choose the wrong magnetic order, or give one to a crystal that really has none."], "values": {"band_gap_eV": 3.78, "gap_type": "indirect", "least_direct_gap_eV": 3.85, "sizes_of_the_largest_moments_within_atomic_spheres_μB": {"Fe": 3.72, "O": 0.21}}, "structure": {"cell": {"a": 5.761, "b": 12.558, "c": 6.152, "beta": 121.88}, "sites": [["Na", "4e", 0.035, 0.0155, 0.2794], ["Na", "4e", 0.0559, 0.2209, 0.694], ["Na", "4e", 0.4292, 0.0955, 0.1413], ["Fe", "4e", 0.4166, 0.6642, 0.7427], ["O", "4e", 0.049, 0.6275, 0.5478], ["O", "4e", 0.3209, 0.0625, 0.6974], ["O", "4e", 0.4686, 0.7297, 0.0458]], "relaxed_in": "r²SCAN+U (U = 2.5 eV on Fe)", "starting_structure": "a measured one from the Crystallography Open Database"}, "ground_state": {"method": "r²SCAN+U", "program": "dft", "energy_above_hull_meV_per_atom": 0, "band_gap_eV": 2.8, "magnetic_order": "antiferromagnetic"}, "run_times": {"this_property": ["HSE06 single point with band energies (56 atoms, 8 k-points, bands at 5 k-points, spin-polarised): 1.8 min on 32 vCPUs (AMD EPYC)."]}}